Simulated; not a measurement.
{"formula": "C16H10", "space_group": "P2_1/c", "property": "effective masses", "method": {"name": "r²SCAN+rVV10 without spin–orbit coupling or phonons, as the bare bands' conductivity masses, averaged over each edge's carriers at 300 K", "program": "The DFT code and BoltzTraP2 26.3.1", "known_error": "We have no test on crystals of molecules, whose masses depend strongly on the functional, and whose real carriers often hop as small polarons."}, "notes": ["A carrier's mass is the harmonic mean over directions.", "The distance to the next band is the least at one k-point, among the states within 0.1 eV of the edge.", "Values are capped at 50 mₑ. A heavier mass is only rough, and the interpolation's noise can make it far too light.", "Coordinates of k are in the reciprocal axes of the conventional cell.", "The remaining notes are on the crystal's structure and ground state.", "In a crystal of molecules, the gap in r²SCAN+rVV10 was typically 35 to 45% narrower than by G₀W₀ in our tests."], "structure": {"cell": {"a": 6.471, "b": 5.932, "c": 14.202, "beta": 102.69}, "sites": [["C", "4e", 0.0013, 0.2149, 0.1656], ["C", "4e", 0.0962, 0.7112, 0.6037], ["C", "4e", 0.1163, 0.1453, 0.9067], ["C", "4e", 0.1618, 0.5706, 0.3757], ["C", "4e", 0.2113, 0.1478, 0.1761], ["C", "4e", 0.2577, 0.565, 0.6449], ["C", "4e", 0.2811, 0.2052, 0.4471], ["C", "4e", 0.4225, 0.0728, 0.4809], ["H", "4e", 0.0359, 0.6195, 0.8105], ["H", "4e", 0.1321, 0.624, 0.0785], ["H", "4e", 0.3252, 0.6241, 0.3854], ["H", "4e", 0.3384, 0.2623, 0.2076], ["H", "4e", 0.4205, 0.6178, 0.6512]], "relaxed_in": "r²SCAN+rVV10", "starting_structure": "a measured one from the Crystallography Open Database"}, "values": {"electron_mass_mₑ": 1.4, "electron_masses_by_direction_mₑ": {"at 30° from the normal to the bc plane": 0.63, "along b": 2.7, "at 8° from [10−1]": 6.6}, "electron_density_of_states_mass_mₑ": 2.2, "effective_density_of_conduction_states_at_300_K_per_cm3": 8e+19, "conduction_bottom_at": "zone-boundary point k = (0.5, 0, 0)", "distance_to_the_next_conduction_band_eV": 0.15, "hole_mass_mₑ": 1.3, "hole_masses_by_direction_mₑ": {"along a": 0.83, "along b": 0.88, "normal to the ab plane": "over 50"}, "hole_density_of_states_mass_mₑ": 6.8, "effective_density_of_valence_states_at_300_K_per_cm3": 4.4e+20, "valence_top_at": "zone-boundary point k = (0, 0.5, 0)", "distance_to_the_next_valence_band_eV": 0.0}, "ground_state": {"method": "r²SCAN+rVV10", "program": "dft", "energy_above_hull_meV_per_atom": 300, "magnetic_order": "none"}, "notes_on_the_results": {"notes": ["Holes, whose edge lies at the zone-boundary point k = (0, 0.5, 0): 0.83 mₑ along a, 0.88 along b and over 81 normal to the ab plane, with a harmonic mean of 1.27. Their density-of-states mass, with all bands and valleys, is 6.79 mₑ. Two bands meet at the edge, to within 5 meV."]}, "run_times": {"this_property": ["r²SCAN+rVV10 single point with band energies, 7 runs (52 atoms, 24 k-points): from 6 s (bands at 1 k-point) to 50 s (bands at 320 k-points) on 16 vCPUs (AMD EPYC), summing to 3.5 min.", "BoltzTraP2, band interpolation and Boltzmann transport (52 atoms, 4 bands, 749 irreducible k-points): 17 s on 4 vCPUs (AMD EPYC).", "Together these used 56 vCPU-minutes."]}}